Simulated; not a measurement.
{"film": "amorphous In₂O₃", "defect": "one H in an oxygen vacancy", "series": "Single H atoms in oxygen vacancies in amorphous In₂O₃, from site to site", "method": "Plane-wave PAW DFT in our DFT code, at the one k-point (¼, ¼, ¼) and at the film's own fixed lattice. r²SCAN found the structures, with the middle of a smooth cutoff at 330 eV in the searches and then at 540 eV. HSE06, DD-PBE0 and HISS are single points at those structures, at 510 eV. DD-PBE0 has 1/ε∞ = 0.243 of exact exchange, by the film's calculated ε∞, and HISS is a double range-separated hybrid. An even number of electrons was relaxed without spin, and then tested for a lower magnetic state in r²SCAN, but in the hybrids only at saddles with a narrow gap. \"HSE06, relaxed\" is no single point, but has each structure converged again in HSE06. At each charge DFT relaxed starting structures about the site, and for a full shell that stayed there a learned potential proposed more. The lowest form at the site was taken, which needn't be the lowest in the cell. Where hops were searched, it then settled, step by step, into any lower minimum that it reaches with its electrons kept, either over less than 0.2 eV or, if that minimum is no hop away, by a way no higher than its lowest hop. Values are for the settled form unless they say otherwise. Only forms with the H on metal were searched, and a hydroxyl beside trapped electrons may lie lower. Further electrons count as the defect's if a metal within 4.2 Å of the H has a good share of them, so their trap may be a new bond beside it. Some starts at −1 moved metals or an O by 1 to 3 Å to make room for one, and how fast such a form arises is unknown. The learned potential followed up only the first round of those starts, and only where that gave a new or lower form. A formation energy has the Fermi level at the conduction edge, counts O from ½O₂ and H from ½H₂ at rest, and has Kumagai and Oba's correction for a charge's images. A level (q/q′) is the Fermi level at which those charges tie. Levels are counted from the same method's conduction edge in the perfect cell, with its atoms at rest, so a negative one is in the gap and a positive one in the band. That edge is at Γ, from a 2×2×2 mesh. Electrons that spread over more than a quarter of the atoms are the band's, and give no value. Atoms' shares and charges, lengths and harmonic wavenumbers are r²SCAN's. A free energy adds the ideal gas and three modes for each atom that comes or goes, and no other change in the film's vibrations or edges. To see whether the glass itself had relaxed, each full shell's form was undone, with any missing O put back in the best of up to 25 holes. A form one hop away wasn't, and may include such a gain. It's the end of one of the lowest few hops, and others may end lower. In, Ga and Zn count as bonded to O within 2.65, 2.35 and 2.5 Å, and to H within 2.45, 2.2 and 2.25. A bond to O is broken or made if it passes that by 0.15 Å on both sides. Coordinates are in Å from the O, the vacant site, the H or the middle of two H.", "film's_making": "The film is modelled by 7 cubic, periodic and stoichiometric cells of 180 atoms, with no surface and no hydrogen of their own. A learned potential cooled each from a melt, at 30 K/ps from 1,900 to 700 K, at no pressure. Most compositions were cooled more slowly, but those like this one then tend to crystallise. 5 more of this film's cells were dropped for beginning to crystallise. r²SCAN relaxed the cells to zero pressure, though a cube keeps a shear stress of about 1 GPa, and aged them: it put a vacancy (neutral, and +2) or a proton at each O, or a hydride beside each metal atom, relaxed, undid that and relaxed again, and kept any form that was over 0.04 eV lower with no O–O or metal–metal bond. A wider search can still find lower ones. A sputtered or ALD film isn't made so, and its structure may differ.", "known_errors": "At 34 sites r²SCAN's search was repeated with twice the effort and another seed. Of their 60 forms, 49 kept their energy within 0.05 eV. Seven came out lower, by up to 0.4 eV (about 30% of r²SCAN's gap), and four higher, by up to 0.75. Forms in five compositions were relaxed again in cells eight times as large, in r²SCAN at the lower cutoff and with no new search. Some bare vacancies then gave their electrons to the band, and fell by 0.4 to 1.5 eV (30% of r²SCAN's gap or more), so the small cell can hold forms that a film wouldn't. They were all three neutral ones whose filled level lay within 0.3 eV of the conduction edge, three of 13 from there to 0.7, and seven of nine at +1 within 0.6, but none of 13 deeper forms. With electrons kept at the defect, 39 levels moved by 0.05 eV (root mean square; 4% of that gap), and 81 formation energies by 0.06, but 20 others, in which more than five atoms move over 0.5 Å, by 0.18 (15%). At the same structures, 16 r²SCAN levels differed in VASP by 0.04 eV, and 40 formation energies by 0.07 (root mean squares; 3 and 5% of the gap). From each method's conduction edge, 29 levels lay on average 0.57 eV higher in r²SCAN than in the RPA with G₀W₀'s edge, and 0.40 higher in HSE06 (19 and 14% of G₀W₀'s gap). DD-PBE0's and HISS's differed from the RPA's by 2 and 5% of it (root mean squares), though their gaps are 17% wider. Those tests were made before starts that rearrange the film were added at −1. With about twice the starts, that form's energy then stayed within 0.05 eV at 11 of 16 sites, fell at two, by up to 0.7 eV (about half of r²SCAN's gap), and rose at three, by up to 0.5. In cells eight times as large, 20 forms with two electrons trapped beside one H were relaxed again too. Five of the nine whose filled level lay over r²SCAN's conduction edge or within 0.3 eV of it gave them to the band, but none of 11 deeper ones. With their electrons kept, their levels moved by 0.05 eV (root mean square; 3% of r²SCAN's gap). ", "lab_check": "We found no measured thermodynamic level or formation energy of this defect in an amorphous film, so those and their trends with composition are unchecked. In crystalline ZnO, r²SCAN makes H on an O site a shallow donor, as is observed. Five of hydrogen's harmonic wavenumbers in crystalline ZnO and In₂O₃ were 5.3% from measured ones in r²SCAN (root mean square, with the stretches' anharmonicity taken out), which just misses our bar of 5%. This defect's two were 8% low and 5% high. HSE06's gap of amorphous InGaZnO₄ is 21% under measured ones, and DD-PBE0's and HISS's are 8 to 9% over.", "cell": {"atoms": "In72 O108", "side_Å": 13.44, "film's_density_g/cm³": 6.77}, "site": "cell 4, site 116 (In4), an O that was chosen at random, apart from its cell's others", "that_O_in_the_perfect_film": {"its_metals_(and_how_many_O_each_has)": "In at 2.15 Å (5 O), In at 2.17 Å (6 O), In at 2.20 Å (5 O), In at 2.33 Å (6 O)", "Bader_charge_e": -1.29, "electron's_potential_energy_over_the_mean_at_O_eV": -0.35, "atoms_within_3.5_Å_xyz": "O 0.00 0.00 0.00; In -0.29 -0.38 -2.09; In -1.74 0.38 1.24; In 2.00 -0.76 0.53; In 0.77 2.15 0.42; O 2.48 1.21 -0.12; O -2.78 1.26 -0.33; O -0.72 2.34 1.86; O 0.40 -3.06 -0.21; O 1.40 0.97 2.63; O -2.63 -1.63 0.71; O -0.24 2.93 -1.26; O 1.46 -2.00 2.24; O 0.83 0.94 -3.21"}, "cell's_gap_eV": {"r²SCAN": 0.99, "HSE06": 1.93, "DD-PBE0": 2.55, "HISS": 2.83, "HSE06, relaxed": 2.04}, "calculated_static_permittivity_in_the_correction": 15.9, "charges": [{"charge": "+1", "starting_structures": "25", "hydrogen_is": "H on metal", "hydrogen": [{"nearest_O_Å": 2.373, "its_metals": "In at 1.75 Å (4 O), In at 2.29 Å (5 O)", "Bader_charge_e": -0.42}], "from_the_chosen_site_Å": 0.67, "film's_change": {"furthest_move": "O by 1.51 Å", "move_over_0.5_Å": "2 O and 1 In", "bonds_broken": "4 In–O", "bonds_made": "4 In–O"}, "atoms_within_3.5_Å_xyz": "H 0.00 0.00 0.00; In -0.18 0.00 -1.74; In 2.02 -0.41 1.01; O 0.56 0.72 2.19; In -1.60 0.81 1.93; O 0.55 -2.59 0.34; O 2.36 1.54 0.20; O -2.42 -1.21 1.22; O -1.53 -1.69 -1.93; In 0.89 2.67 1.05; In -1.50 -2.63 -0.06; O -2.60 1.63 0.28; O 0.89 1.34 -2.86; O -1.84 0.95 -2.62; O 1.20 -1.55 -2.72; O -0.12 3.34 -0.66; O 3.04 -1.56 -0.34", "H's_wavenumbers_cm⁻¹": [1723, 613, 549], "formation_energy_eV": {"r²SCAN": 2.85, "HSE06": 2.72, "DD-PBE0": 3.01, "HISS": 3.3, "HSE06, relaxed": 2.76}, "of_which_the_images'_correction_in_r²SCAN_eV": 0.04, "a_lower_form_one_hop_away": {"hop": "from H on metal to a hydroxyl", "barrier_in_r²SCAN_eV": 1.46, "formation_energy_eV": {"r²SCAN": 2.54, "HSE06": 2.39, "DD-PBE0": 2.69, "HISS": 3.21, "HSE06, relaxed": 2.43}}, "to_add_for_a_free_energy_eV": {"for its O, against 0.2 bar of O₂": {"100 °C": -0.38}, "for its H, against 0.05 bar of H₂": {"100 °C": 0.29}, "note": "Those two gases can't be in equilibrium together. In H₂, water sets a far lower potential for O, which wasn't calculated."}}, {"charge": "0", "starting_structures": "1, of which 1 gave electrons to the conduction band", "no_form": "r²SCAN found none here, and the hybrids weren't tried."}, {"charge": "−1", "starting_structures": "53, of which 50 gave electrons to the conduction band, 2 went to another place or bonding and 1 trapped their charge elsewhere in the film", "no_form": "r²SCAN found none here, and the hybrids weren't tried."}], "level_(+1/−1)_from_the_conduction_edge_eV": "None was found: in r²SCAN no starting structure held further electrons at the defect while that stayed at its site, so there it's a shallow donor.", "formation_energy_of_this_site's_vacancy_with_no_H,_before_any_settling_elsewhere,_by_charge_eV": {"+2": {"r²SCAN": 2.98, "HSE06": 2.67, "DD-PBE0": 3.25, "HISS": 3.52}, "0": {"r²SCAN": 3.7, "HSE06": 3.17, "DD-PBE0": 3.2, "HISS": 3.34, "HSE06, relaxed": 3.15}}, "energy_of_filling_it_from_H₂,_for_each_H,_with_electrons_at_the_conduction_edge_eV": {"from charge 0 to +1": {"r²SCAN": -0.85, "HSE06": -0.45, "DD-PBE0": -0.19, "HISS": -0.04, "HSE06, relaxed": -0.38}, "from charge +2 to +1": {"r²SCAN": -0.13, "HSE06": 0.05, "DD-PBE0": -0.25, "HISS": -0.22}}, "note_on_the_runs": "A run of rough relaxations has up to four, with the time of all and the steps of the longest.", "run_times": ["rough r²SCAN relaxations of a search, in our DFT code, 18 runs (180 atoms): 79 to 903 s each on 8 vCPUs (AMD EPYC, Intel Xeon).", "relaxations with a learned potential, and not DFT (180 atoms): 8 s on one shared H100.", "rough r²SCAN relaxations of a search, in our DFT code, 23 runs (180 atoms): 142 to 2,036 s each on 4 vCPUs (AMD EPYC, AMD EPYC 9755, Intel Xeon).", "r²SCAN relaxation and single point, in our DFT code (180 atoms): 380 s on 8 vCPUs (AMD EPYC 9755).", "single points in HSE06, DD-PBE0, HISS, with the search for lower states, in our DFT code (180 atoms): 38 s on one H100.", "HSE06 relaxation and single point, in our DFT code (180 atoms): 23 s on one H100.", "r²SCAN force constants by finite differences, in our DFT code, 2 runs (180 atoms): 213 to 468 s each on 8 vCPUs (AMD EPYC, AMD EPYC 9755).", "the molecule O₂ in each method, in our DFT code (2 atoms): 53 s on one H200.", "the molecule H₂ in each method, in our DFT code (2 atoms): 69 s on one H200.", "rough r²SCAN relaxations of a search, in our DFT code (180 atoms): 16 s on one H200.", "r²SCAN relaxation and single point, in our DFT code (180 atoms): 17 s on one H200.", "single points in HSE06, DD-PBE0, HISS, with the search for lower states, in our DFT code (180 atoms): 40 s on one H200.", "HSE06 relaxation and single point, in our DFT code (180 atoms): 30 s on one H200.", "single points in r²SCAN, HSE06, DD-PBE0, HISS, with the search for lower states, in our DFT code (180 atoms): 139 s on one H200.", "single points in HSE06, with the search for lower states, in our DFT code (180 atoms): 42 s on one H200."]}